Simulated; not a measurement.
{"formula": "C12H11BrN2O2S", "space_group": "P-1", "property": "relaxed structure and formation energy", "method": {"name": "r²SCAN+rVV10", "program": "dft", "known_error": "On molecular and organic crystals with hydrogen in our tests, none with a Hubbard U, it put 14 formation energies 0.1 eV per atom below their measured enthalpies, and made volumes 5% too small, on average. Its competing phases and elements may have used any of our builds. Put on one zero, their energies agreed within 0.13 meV per atom in nine of ten, but about one magnetic run in fifty ended in another state."}, "notes": ["The hull is built from a list of measured and predicted phases of these elements, in the same method. Most of those were relaxed by a learned potential and then loosely by DFT, which in a few left the potential's cell as it was.", "The formation energy leaves out zero-point energy, which matters with so much hydrogen, and in our tests those of compounds rich in N–H bonds lay 0.06 to 0.19 eV per atom below their measured enthalpies.", "The cohesive energy is relative to free atoms, and not to free molecules.", "An organic compound can lie far above the hull and still keep, since its bonds change only over high barriers.", "The groups are judged by their atoms' distances, and leave out bonds to metals.", "A label such as C1 counts that element's sites, in the structure's order.", "The formation energy is relative to graphite, H₂ molecules, O₂ molecules, N₂ molecules, orthorhombic S₈ and solid Br₂.", "Our list of phases has no other structure of this formula, so none was compared.", "In a crystal of molecules, the gap in r²SCAN+rVV10 was typically 35 to 45% narrower than by G₀W₀ in our tests."], "structure": {"cell": {"a": 5.55, "b": 9.944, "c": 11.153, "alpha": 88.85, "beta": 84.45, "gamma": 87.83}, "sites": [["C", "2i", 0.0032, 0.482, 0.2511], ["C", "2i", 0.0223, 0.3907, 0.1531], ["C", "2i", 0.0308, 0.3283, 0.57], ["C", "2i", 0.0512, 0.1046, 0.8174], ["C", "2i", 0.1004, 0.771, 0.9688], ["C", "2i", 0.1181, 0.2633, 0.9663], ["C", "2i", 0.1694, 0.9276, 0.1183], ["C", "2i", 0.199, 0.5725, 0.2575], ["C", "2i", 0.2004, 0.5088, 0.6659], ["C", "2i", 0.1972, 0.2005, 0.8584], ["C", "2i", 0.2186, 0.4134, 0.5757], ["C", "2i", 0.248, 0.8665, 0.0105], ["H", "2i", 0.034, 0.2506, 0.503], ["H", "2i", 0.109, 0.0543, 0.7336], ["H", "2i", 0.2787, 1.0022, 0.1547], ["H", "2i", 0.2976, 0.7339, 0.3569], ["H", "2i", 0.2913, 0.718, 0.8035], ["H", "2i", 0.3483, 0.5759, 0.6719], ["H", "2i", 0.3649, 0.2276, 0.8078], ["H", "2i", 0.3758, 0.4028, 0.511], ["H", "2i", 0.4169, 0.8908, 0.9592], ["H", "2i", 0.4402, 0.9571, 0.3737], ["H", "2i", 0.4969, 0.8593, 0.4799], ["O", "2i", 0.3842, 0.5739, 0.1861], ["O", "2i", 0.4677, 0.8624, 0.395], ["N", "2i", 0.1445, 0.698, 0.8649], ["N", "2i", 0.1671, 0.6625, 0.3513], ["S", "2i", 0.2569, 0.388, 0.0399], ["Br", "2i", 0.4161, 0.1842, 0.3219]], "relaxed_in": "r²SCAN+rVV10", "before_relaxation": {"source": "a measured one from the Crystallography Open Database", "space_group": "P-1", "cell": {"a": 5.648, "b": 9.99, "c": 11.207, "alpha": 88.81, "beta": 83.1, "gamma": 87.91}, "sites": [["C", "2i", 0.0014, 0.4806, 0.2494], ["C", "2i", 0.0225, 0.3891, 0.1504], ["C", "2i", 0.0372, 0.3323, 0.571], ["C", "2i", 0.0597, 0.1042, 0.8156], ["C", "2i", 0.0955, 0.7714, 0.9711], ["C", "2i", 0.1208, 0.2627, 0.9638], ["C", "2i", 0.16, 0.9276, 0.1192], ["C", "2i", 0.1958, 0.5695, 0.2558], ["C", "2i", 0.2022, 0.5102, 0.6679], ["C", "2i", 0.2025, 0.1998, 0.8555], ["C", "2i", 0.2219, 0.4154, 0.5767], ["C", "2i", 0.24, 0.8665, 0.0118], ["H", "2i", 0.0491, 0.2667, 0.5101], ["H", "2i", 0.1115, 0.0593, 0.7427], ["H", "2i", 0.2553, 0.9923, 0.1497], ["H", "2i", 0.263, 0.7156, 0.354], ["H", "2i", 0.266, 0.7172, 0.8129], ["H", "2i", 0.3292, 0.5687, 0.6734], ["H", "2i", 0.3503, 0.2218, 0.8109], ["H", "2i", 0.3609, 0.4091, 0.5199], ["H", "2i", 0.3878, 0.8885, 0.9673], ["H", "2i", 0.424, 0.946, 0.383], ["H", "2i", 0.461, 0.861, 0.473], ["O", "2i", 0.381, 0.5706, 0.1845], ["O", "2i", 0.4374, 0.8637, 0.403], ["N", "2i", 0.1419, 0.6985, 0.8663], ["N", "2i", 0.1614, 0.6583, 0.3499], ["S", "2i", 0.256, 0.3868, 0.0366], ["Br", "2i", 0.4168, 0.1856, 0.3181]]}}, "values": {"formation_energy_eV_per_atom": -0.222, "energy_above_hull_meV_per_atom": 182, "cohesive_energy_eV_per_atom": 4.98, "band_gap_eV": 2.18, "gap_is_direct": true, "least_direct_gap_eV": 2.18, "density_g_per_cm3": 1.78, "volume_Å3_per_atom": 10.55, "magnetic_order": "none", "covalent_groups_of_non_metals_per_formula_unit": {"C12H9N2OS": 1, "H2O": 1}, "dimensions_of_bonding": 0, "is_polar": false, "nearest_neighbours_Å": {"H–O": 0.98, "H–N": 1.03, "C–H": 1.08, "C–O": 1.24, "C–N": 1.33, "C–C": 1.37, "C–S": 1.72, "H–Br": 2.27}, "neighbours": {"C1": "3 C (1 at 1.39, 1 at 1.43 and 1 at 1.44 Å)", "C2": "1 N at 1.33 Å, 1 C at 1.43 Å (N–C–C 124°) and 1 S at 1.72 Å", "C3": "1 H at 1.08 Å, 1 N at 1.34 Å and 1 C at 1.37 Å (N–C–C 121°)", "C4, C7, C9, C10, C11 and C12": "1 H at 1.08 to 1.09 Å and 2 C at 1.37 to 1.40 Å (C–C–C 117 to 121°)", "C5": "1 N at 1.38 Å and 2 C at 1.39 and 1.40 Å", "C6": "2 C at 1.39 and 1.40 Å (121° apart) and 1 S at 1.74 Å", "C8": "1 O at 1.24 Å, 1 N at 1.38 Å and 1 C at 1.44 Å", "H1, H2, H3, H6, H7, H8 and H9": "1 C at 1.08 to 1.09 Å", "H4": "1 N at 1.04 Å, facing 1 O at 1.70 Å (N–H···O 167°)", "H5": "1 N at 1.03 Å, facing 1 Br at 2.27 Å (N–H···Br 166°)", "H10 and H11": "1 O at 0.98 Å, facing 1 Br at 2.32 to 2.34 Å (O–H···Br 171 to 174°)", "O1": "1 C at 1.24 Å", "O2": "2 H at 0.98 Å (107° apart)", "N1 and N2": "1 H at 1.03 to 1.04 Å and 2 C at 1.33 to 1.38 Å (C–N–C 115 to 124°)", "S": "2 C at 1.72 and 1.74 Å (91° apart)", "Br": "3 H (1 at 2.27, 1 at 2.32 and 1 at 2.34 Å)"}, "lowest_mixture_of_other_formulas": [{"formula": "C", "share_of_atoms": 0.408}, {"formula": "NH4Br", "space_group": "P-43m", "share_of_atoms": 0.207, "formation_energy_eV_per_atom": -0.6, "structure_is_from": "the Materials Project"}, {"formula": "H2O", "space_group": "R-3", "share_of_atoms": 0.138, "formation_energy_eV_per_atom": -1.067, "structure_is_from": "the Materials Project"}, {"formula": "(NH4)2CO3·H2O", "space_group": "Pnma", "share_of_atoms": 0.098, "formation_energy_eV_per_atom": -0.855, "structure_is_from": "OQMD"}, {"formula": "(NH4)2S5", "space_group": "P2_1/c", "share_of_atoms": 0.086, "formation_energy_eV_per_atom": -0.3, "structure_is_from": "the Materials Project"}, {"formula": "(NH4)2S", "space_group": "Fm-3m", "share_of_atoms": 0.063, "formation_energy_eV_per_atom": -0.377, "structure_is_from": "OQMD"}], "energy_above_that_mixture_meV_per_atom": 182}, "measured": ["Measured at 100 K: a = 5.648 Å, b = 9.990 Å, c = 11.207 Å, α = 88.81°, β = 83.10° and γ = 87.91° (Potgieter et al., Acta Crystallographica E, 2011; COD 2230947). The relaxed volume is 2.4% smaller. In the measured cell, the relaxed fractional coordinates put every atom but H within 0.19 Å of its measured place, and every H within 0.28 Å. A measured place of H is often rough, above all where it was found with X-rays, which hardly see H and put it too near the atom that it is bonded to."], "notes_on_the_results": {"notes": ["DFT reaches this structure both by itself and after a learned potential has taken the relaxation's first steps. No distortion of lower symmetry was looked for, except any that an order of spins or orbitals brings, so the crystal may be unstable against one.", "The strongest bonds, judged by their lengths, form separate C₁₂H₉ON₂S and H₂O groups and single Br atoms, and the shortest contact between those is H–O at 1.70 Å. Between atoms other than H it is O–N at 2.72 Å.", "No moments survive from a start with parallel spins.", "The band gap is direct, at the zone-boundary point k = (0.5, 0, 0). The valence bands are as high at a point near k = (0.32, −0.04, 0.05), to within 0.01 eV. Here k is in the reciprocal axes of the conventional cell."]}, "run_times": {"relaxation_and_ground_state": ["The learned potential PET-MAD, first guess at the structure, which DFT may not use (58 atoms): 32 s on 4 vCPUs (Intel Xeon).", "r²SCAN+rVV10 single point, 2 runs (58 atoms, 16 k-points, spin-polarised): 17 to 37 s each on 16 vCPUs (Intel Xeon).", "r²SCAN+rVV10 relaxation, 5 runs (58 atoms): from 8 s (16 k-points, 2 steps) to 24 s (12 k-points, 9 steps) on 16 vCPUs, summing to 80 s.", "r²SCAN+rVV10 single point with band energies, 3 runs (58 atoms, 16 k-points): from 6 s (bands at 15 k-points) to 44 s (bands at 74 k-points) on 16 vCPUs, summing to 78 s.", "Together these used 59 vCPU-minutes."]}}